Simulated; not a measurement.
{"formula": "Sc2S3", "space_group": "R-3c", "property": "spin–orbit splittings at the band edges", "method": {"name": "r²SCAN with spin–orbit coupling", "program": "dft", "known_error": "In our tests on 11 semiconductors with no atom heavier than tellurium, r²SCAN's split-off energies were typically 5% under the measured ones (in Carrier and Wei, arXiv:cond-mat/0403409), while its gaps are usually too narrow, and its spin splittings have had only one test against measurement (Sakano et al., arXiv:1205.3005)."}, "notes": ["The bands, and so the gap, were made self-consistent with spin–orbit coupling, with no atom moved.", "The crystal has an inversion, which with time reversal keeps every level twofold, so no band's spins are split.", "Coordinates of k are in the reciprocal axes of the conventional cell.", "The remaining notes are on the crystal's structure and ground state.", "The gap in r²SCAN is typically 20 to 30% too narrow, by our tests."], "caution": "The crystal's structure or ground state is in some doubt; see the notes after the results.", "values": {"r²SCAN_gap_without_the_coupling_eV": 1.91, "r²SCAN_gap_with_the_coupling_eV": 1.88, "valence_top_at": "Γ", "conduction_bottom_at": "near k = (0.31, 0.31, 0)", "valence_split_off_energy_eV": 0.095, "valence_spin_splitting_meV": 0, "valence_spin_splitting_coefficient_α_eV_Å": 0, "conduction_spin_splitting_meV": 0, "conduction_spin_splitting_coefficient_α_eV_Å": 0}, "measured": ["Measured on Sc2S3 (Fddd): band gap 2.78 eV.", "Measured on Sc2S3 (Fddd): band gap 2.8 eV.", "Measured on Sc2S3 (Fddd): band gap 2.53 eV (powder, diffuse reflection spectroscopy)."], "structure": {"cell": {"a": 6.452, "c": 17.621}, "sites": [["Sc", "12c", 0, 0, 0.1537], ["S", "18e", 0.3087, 0, 0.25]], "relaxed_in": "r²SCAN", "starting_structure": "a calculated one from the Alexandria database"}, "ground_state": {"method": "r²SCAN", "program": "dft", "energy_above_hull_meV_per_atom": 37, "magnetic_order": "none"}, "notes_on_the_results": {"notes": ["Without the coupling, the valence edge at Γ has three levels within 68 meV. With it, the second pair of levels there lies 54 meV lower than the first, and the third 134 meV lower. That fits one threefold level which the crystal field has split, with a split-off energy of 95 meV, though the levels' orbitals weren't examined.", "Without the coupling, the conduction edge isn't a threefold level that lies clear of the other bands, so it gets no split-off energy.", "The remaining notes are on the crystal's structure and ground state.", "The crystal lies 37 meV per atom above another structure of this formula, one from the Materials Project in space group Fddd."]}, "run_times": {"this_property": ["r²SCAN+SOC single point with band energies (10 atoms, 50 k-points, with a search for the band edges over many further k-points): 9 s on 16 vCPUs (AMD EPYC)."]}}